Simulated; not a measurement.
{"material": "amorphous Ta₆₇Si₁₇Ti₁₆ oxide", "family": "optical oxide films and glasses", "design": {"base": "Ta", "second": "Si", "second_percent": 17, "third": "Ti", "third_percent": 16, "fourth": null, "fourth_percent": 0}, "nominal_atomic_percent": {"O": 70.01, "Si": 5.1, "Ta": 20.09, "Ti": 4.8}, "method": "One cell of this glass, which learned potentials quenched from the melt and DFT then relaxed. One cell's values scatter about the glass's. Springs kept the hot anions from pairing. So fast a quench leaves more disorder than a real glass has, and the composition may really crystallise or unmix. VASP then calculated the cells in r²SCAN+rVV10 at one k-point, without spin. A cell counts as relaxed if no force is over 0.15 eV/Å. A learned potential proposes how the ions follow a strain or a field, and directions in which it slides are pinned. That can leave one cell's modulus a fifth too high. The moduli are Voigt's averages, an upper bound. Neighbours are counted within 1.32 times the cation's usual distance to its three nearest anions, and their means are over the cations. The mean bond length averages each kind of bond's median. The formation energy is from the elements' crystals and molecules, whose runs had their own cutoff and k-meshes, with no correction. The electrons' responses are plain r²SCAN's. The spectrum is of independent electrons on a finer mesh, with the empty bands raised by HSE06's shift. Tauc's line is fitted where α is 30,000 to 200,000 per cm, and no gap is given where it ends well below the cells' lowest transitions. The index is at 633 nm, from ε∞ in a finite field, with that spectrum's dispersion.", "check_against_measurements": {"summary": "Against measurements on dense films and bulk glasses of oxides and oxynitrides, this method's mean error, and its root-mean-square error in a change, were: density 1% low and 5% (45 cases); Young's modulus 18% low and 21% (29 cases); index 1% high and 3% (34 cases); dielectric constant κ 3% low and 37% (76 cases); Tauc gap 13% low and 23% (31 cases, and 1 with no value). Over amorphous materials of all sorts, they were 1% high and 2% for 50 bond lengths, and 1% high and 13% for 53 coordination numbers. No formation energy or thermal conductivity was compared.", "properties": {"density": {"bar": "met", "least_change_taken_as_resolved": "12%"}, "Young's modulus": {"bar": "missed, with an error in a change of 21% (23% among films), against a bar of 11% and 64% for predicting no change", "least_change_taken_as_resolved": "26%"}, "refractive index": {"bar": "missed, with an error in a change of 4.1% among films, against a bar of 3.5% and 19% for predicting no change", "least_change_taken_as_resolved": "7%"}, "dielectric constant κ": {"bar": "missed, with an error in a change of 37% (45% among films), against a bar of 15% and 90% for predicting no change", "least_change_taken_as_resolved": "57%"}, "Tauc gap": {"bar": "missed, with an error in a change of 23%, against a bar of 9% and 39% for predicting no change", "least_change_taken_as_resolved": "26%"}, "mean bond length": {"bar": "missed, with an error in a change of 2.7% among films, against a bar of 2% and 22% for predicting no change", "least_change_taken_as_resolved": "4%"}, "mean coordination number": {"bar": "missed, with an error in a change of 13% (15% among films), against a bar of 10% and 69% for predicting no change", "least_change_taken_as_resolved": "17%"}}}, "atoms_in_the_cell": {"O": 70, "Si": 5, "Ta": 20, "Ti": 5}, "density_g_per_cm3": 6.27, "youngs_modulus_gpa": 90.572, "mean_coordination": 5.167, "mean_bond_length_angstrom": 1.9, "formation_energy_ev_per_atom": -3.041, "bulk_modulus_gpa": 70.579, "shear_modulus_gpa": 35.212, "failures": [], "structure_from_the_learned_potential": {"cubic_cell_side_angstrom": 11.048, "positions_angstrom": {"O": [[6.11, 7.801, 1.309], [10.857, 2.429, 2.467], [2.765, 3.462, 0.301], [1.367, 6.359, 10.543], [1.816, 5.156, 7.956], [10.76, 8.329, 0.842], [3.391, 0.634, 10.996], [3.166, 6.7, 6.512], [8.524, 8.276, 6.497], [6.236, 1.332, 3.07], [7.544, 4.16, 0.76], [0.364, 4.966, 2.004], [3.748, 8.982, 0.264], [2.845, 2.534, 6.596], [3.664, 5.07, 4.396], [10.254, 8.795, 3.631], [10.314, 10.097, 5.86], [10.425, 8.056, 9.345], [6.804, 0.299, 9.987], [8.392, 1.592, 1.596], [0.99, 10.756, 3.916], [7.525, 3.652, 3.407], [3.32, 9.641, 5.106], [6.873, 10.201, 7.242], [5.95, 6.078, 10.617], [1.606, 10.669, 7.108], [4.505, 1.364, 8.833], [10.626, 6.585, 6.796], [4.057, 9.696, 7.949], [8.954, 3.825, 8.862], [8.664, 9.423, 10.661], [3.872, 6.884, 9.379], [1.137, 8.084, 5.685], [4.401, 7.363, 3.837], [5.617, 2.434, 0.264], [0.871, 4.053, 5.832], [9.541, 1.148, 10.296], [4.49, 9.908, 2.62], [5.178, 2.909, 5.307], [8.821, 6.776, 10.975], [7.296, 10.251, 1.721], [4.757, 4.814, 6.927], [3.948, 3.739, 8.981], [5.128, 0.865, 6.678], [1.733, 7.97, 8.156], [2.883, 5.803, 1.643], [9.438, 6.676, 4.549], [9.619, 0.749, 3.995], [0.159, 3.7, 10.551], [1.551, 9.765, 10.34], [10.237, 10.923, 1.637], [6.174, 10.284, 4.667], [7.24, 8.266, 4.037], [2.041, 10.509, 1.744], [4.948, 3.605, 2.474], [1.252, 5.834, 4.268], [3.824, 1.162, 4.037], [7.631, 1.772, 5.714], [9.786, 4.05, 4.286], [5.945, 8.966, 9.523], [9.491, 1.751, 7.616], [6.419, 5.623, 4.848], [2.148, 3.094, 3.52], [0.805, 2.541, 8.164], [6.468, 2.875, 7.965], [8.275, 4.586, 6.241], [0.452, 1.609, 5.608], [1.811, 8.234, 2.827], [5.655, 7.72, 6.361], [7.795, 6.092, 2.607]], "Si": [[9.619, 8.145, 10.723], [10.849, 0.266, 4.977], [2.725, 10.251, 0.273], [9.786, 1.238, 2.457], [1.229, 2.623, 6.608]], "Ta": [[2.774, 6.619, 3.255], [5.569, 10.689, 8.402], [6.093, 1.114, 4.954], [2.501, 9.219, 6.836], [8.143, 3.019, 7.19], [10.25, 2.56, 9.238], [8.243, 5.251, 4.366], [4.63, 2.769, 7.286], [6.24, 9.133, 2.747], [1.384, 4.777, 0.439], [5.044, 7.791, 10.55], [0.432, 3.919, 3.602], [8.176, 0.097, 0.131], [7.388, 5.988, 0.82], [10.156, 8.135, 5.569], [6.665, 2.865, 2.015], [1.257, 6.032, 6.324], [3.039, 10.632, 3.59], [0.297, 9.39, 2.335], [4.035, 2.357, 10.458]], "Ti": [[3.553, 5.572, 8.142], [3.913, 3.315, 3.91], [1.127, 8.047, 9.773], [6.926, 8.843, 5.862], [4.917, 6.269, 5.439]]}}, "structure_relaxed_by_dft": {"cubic_cell_side_angstrom": 11.067, "positions_angstrom": {"O": [[6.081, 7.862, 1.326], [10.905, 2.401, 2.477], [2.794, 3.453, 0.314], [1.439, 6.382, 10.551], [1.813, 5.156, 7.957], [10.725, 8.308, 0.867], [3.376, 0.61, 11.009], [3.157, 6.708, 6.514], [8.515, 8.271, 6.477], [6.276, 1.322, 3.081], [7.536, 4.175, 0.776], [0.403, 4.961, 1.994], [3.631, 8.948, 0.261], [2.87, 2.541, 6.568], [3.685, 5.082, 4.413], [10.269, 8.819, 3.657], [10.341, 10.102, 5.887], [10.446, 7.99, 9.378], [6.856, 0.332, 9.963], [8.42, 1.601, 1.615], [0.988, 10.759, 3.922], [7.533, 3.666, 3.43], [3.333, 9.628, 5.085], [6.89, 10.196, 7.258], [5.784, 6.042, 10.788], [1.627, 10.674, 7.076], [4.523, 1.362, 8.852], [10.653, 6.599, 6.815], [4.071, 9.722, 7.949], [8.987, 3.83, 8.876], [8.742, 9.492, 10.634], [3.937, 6.928, 9.304], [1.151, 8.08, 5.69], [4.409, 7.372, 3.847], [5.629, 2.374, 0.297], [0.871, 4.045, 5.823], [9.593, 1.185, 10.339], [4.479, 9.951, 2.594], [5.213, 2.924, 5.326], [8.705, 6.85, 10.984], [7.316, 10.283, 1.686], [4.75, 4.822, 6.94], [3.956, 3.729, 9.001], [5.164, 0.876, 6.704], [1.755, 8.009, 8.183], [2.932, 5.829, 1.626], [9.476, 6.689, 4.539], [9.638, 0.742, 4.014], [0.201, 3.741, 10.531], [1.459, 9.811, 10.379], [10.249, 10.925, 1.647], [6.166, 10.301, 4.664], [7.253, 8.301, 4.022], [2.02, 10.524, 1.764], [4.969, 3.604, 2.496], [1.266, 5.825, 4.262], [3.864, 1.16, 4.072], [7.65, 1.766, 5.737], [9.816, 4.095, 4.233], [5.909, 9.03, 9.62], [9.525, 1.75, 7.633], [6.456, 5.664, 4.922], [2.184, 3.1, 3.512], [0.836, 2.535, 8.164], [6.483, 2.908, 7.966], [8.344, 4.572, 6.23], [0.47, 1.6, 5.606], [1.803, 8.227, 2.812], [5.616, 7.771, 6.359], [7.742, 6.108, 2.63]], "Si": [[9.612, 8.151, 10.739], [10.876, 0.251, 4.991], [2.663, 10.27, 0.274], [9.81, 1.224, 2.469], [1.25, 2.621, 6.604]], "Ta": [[2.785, 6.622, 3.253], [5.598, 10.702, 8.427], [6.103, 1.127, 4.967], [2.533, 9.218, 6.829], [8.175, 3.026, 7.206], [10.299, 2.571, 9.245], [8.255, 5.271, 4.367], [4.648, 2.768, 7.311], [6.244, 9.2, 2.751], [1.431, 4.79, 0.432], [4.988, 7.816, 10.605], [0.453, 3.901, 3.595], [8.214, 0.119, 0.121], [7.316, 6.011, 0.848], [10.172, 8.146, 5.585], [6.687, 2.864, 2.021], [1.26, 6.028, 6.317], [3.038, 10.666, 3.599], [0.288, 9.387, 2.336], [4.049, 2.334, 10.488]], "Ti": [[3.554, 5.559, 8.16], [3.937, 3.324, 3.94], [1.127, 8.067, 9.792], [6.918, 8.861, 5.856], [4.918, 6.287, 5.46]]}}, "run_times": ["melt and quench on the learned potential PET-MAD-S 1.6 (with VASP's single points, to correct its pressure), 6 runs (97 to 100 atoms): 6,070 to 6,892 s each on 4 vCPUs (AMD EPYC).", "r²SCAN+rVV10 relaxation in VASP, 6 runs (97 to 100 atoms): 470 to 1,885 s each on 16 vCPUs (AMD EPYC).", "r²SCAN response to a field in VASP, 4 runs (97 to 100 atoms): 1,721 to 3,291 s each on 16 vCPUs (AMD EPYC).", "r²SCAN+rVV10 force constants in VASP, 4 runs (97 to 100 atoms): 657 to 1,063 s each on 16 vCPUs (AMD EPYC, Intel Xeon).", "r²SCAN+rVV10 elastic constants in VASP, 6 runs (97 to 100 atoms): 862 to 1,992 s each on 16 vCPUs (AMD EPYC, Intel Xeon).", "HSE06 levels in VASP, 4 runs (97 to 100 atoms): 216 to 266 s each on 16 vCPUs (AMD EPYC, Intel Xeon).", "r²SCAN optical spectrum in VASP, 4 runs (97 to 100 atoms): 618 to 709 s each on 16 vCPUs (AMD EPYC, Intel Xeon).", "r²SCAN response to a field in VASP (again, by damped steps, as the Born charges had missed their sum rule) (100 atoms): 2,523 s on 16 vCPUs (Intel Xeon)."]}